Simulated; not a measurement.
{"formula": "VOF2", "space_group": "P1", "property": "orbital make-up of the electronic states", "method": {"name": "r²SCAN+U (U = 1 eV on V), with Löwdin's projections of the states", "program": "our DFT code", "known_error": "In our tests on eleven compounds of Cr to Ni, VASP's U, which acts on other orbitals than our DFT code's, gave the d states 1 to 9 points more of the valence edge, in one made the lowest empty state another band's, and moved the d states' centre up by up to 0.4 eV and the anion's p down by up to 0.6 in the five where those were compared, while another choice of orbitals often changes a share by 10 to 60% of itself."}, "notes": ["Our DFT code projects the states on free atoms' orbitals, made orthogonal by Löwdin's method, and our own script averages over energy, so counts and shares are approximate.", "A shell's centre is the mean energy of the middle 80% of its filled states, over all its element's atoms, and its marks are the means around their 10% and 90% points. Its count includes its share of the bonds, so a formally empty shell has one too.", "What a shell has below the lowest energy that is counted, as in the 2s bands of N, O and F, is left out, so its count can be short.", "Energies are from the valence-band top, and states are counted down to −12 eV. A shell may have gaps between its marks, so its centre is a mean and needn't be a level. Weight in a distant band can pull a mark far out, and the centre too.", "The U lowers the filled states of the shell that it acts on and raises the empty ones, so these figures depend on its size.", "The shares of the highest filled and the lowest empty state are means over any states that are degenerate with them. Those within 0.3 eV can differ, since a flatter band nearby can outweigh that state.", "The rest of the states lies in shells that aren't named, such as most elements' outer s, or in no orbital, as between the atoms. Most metals' empty p shells aren't projected on, so their neighbours' counts and shares take in part of that weight.", "The remaining notes are on the crystal's structure and ground state.", "In our tests on five chlorides and bromides, the gap in r²SCAN with a U was up to 1.5 eV too narrow. We have tested no fluoride, whose gap may be several eV too narrow.", "r²SCAN+U can choose the wrong magnetic order, or give one to a crystal that really has none."], "caution": "The crystal's structure or ground state is in some doubt; see the notes after the results.", "structure": {"cell": {"a": 5.116, "b": 5.136, "c": 13.096, "alpha": 90.02, "beta": 89.56, "gamma": 60.37}, "sites": [["V", "1a", 0, 0, 0], ["V", "1a", 0.0131, 0.9737, 0.5094], ["V", "1a", 0.3789, 0.2572, 0.3376], ["V", "1a", 0.4001, 0.3193, 0.8338], ["V", "1a", 0.6898, 0.6254, 0.1654], ["V", "1a", 0.7045, 0.6499, 0.6717], ["O", "1a", 0.283, 0.0785, 0.4193], ["O", "1a", 0.592, 0.9988, 0.2552], ["O", "1a", 0.602, 0.3979, 0.7552], ["O", "1a", 0.7159, 0.0682, 0.9249], ["O", "1a", 0.782, 0.3332, 0.0911], ["O", "1a", 0.8016, 0.9065, 0.5878], ["F", "1a", 0.0181, 0.411, 0.2618], ["F", "1a", 0.0208, 0.5832, 0.7629], ["F", "1a", 0.1122, 0.6591, 0.4164], ["F", "1a", 0.1281, 0.2372, 0.9233], ["F", "1a", 0.3033, 0.6461, 0.9278], ["F", "1a", 0.3565, 0.9147, 0.0889], ["F", "1a", 0.3838, 0.7185, 0.582], ["F", "1a", 0.4299, 0.5763, 0.2574], ["F", "1a", 0.43, 0.9828, 0.7556], ["F", "1a", 0.6921, 0.2496, 0.4184], ["F", "1a", 0.9575, 0.7372, 0.0941], ["F", "1a", 0.9737, 0.3196, 0.5882]], "relaxed_in": "r²SCAN+U (U = 1 eV on V)", "starting_structure": "a calculated one from the Materials Project"}, "values": {"filled_shells": {"V 3d": {"electrons_per_atom": 2.9, "centre_eV": -3.7, "lower_mark_eV": -6.5, "upper_mark_eV": -0.3}, "O 2p": {"electrons_per_atom": 4.6, "centre_eV": -3.71, "lower_mark_eV": -5.8, "upper_mark_eV": -2.3}, "F 2p": {"electrons_per_atom": 5.6, "centre_eV": -4.84, "lower_mark_eV": -6.6, "upper_mark_eV": -3.1}}, "shares_within_0.3_eV_of_the_valence_band_top_percent": {"V 3d": 79, "F 2p": 15, "O 2p": 4, "the rest": 1}, "shares_within_0.3_eV_of_the_conduction_band_bottom_percent": {"V 3d": 78, "O 2p": 13, "F 2p": 7, "the rest": 2}, "shares_of_the_highest_filled_state_percent": {"V 3d": 79, "F 2p": 14, "O 2p": 5, "the rest": 1}, "shares_of_the_lowest_empty_state_percent": {"V 3d": 76, "O 2p": 18, "F 2p": 4, "the rest": 2}, "other_spins_edge_below_the_valence_band_top_eV": 1.59, "other_spins_edge_above_the_conduction_band_bottom_eV": 0.33, "top_and_bottom_have_opposite_spins": false}, "ground_state": {"method": "r²SCAN+U", "program": "our DFT code", "energy_above_hull_meV_per_atom": 26, "magnetic_order": "ferromagnetic", "kind_of_order_is_decided_in_this_method": false}, "notes_on_the_results": {"notes": ["The remaining notes are on the crystal's structure and ground state.", "The crystal lies 26 meV per atom above another structure of this formula, one from our own calculations in space group Cc.", "The magnetic order is undecided, since the lowest states are too close to rank with confidence.", "The electrons with a U may settle in several states, and this is the lowest that a search found in this cell."]}, "run_times": {"this_property": ["Our DFT code, r²SCAN+U single point with density of states (24 atoms, 108 k-points, 845-point k-mesh for the density of states, spin-polarised): 7.0 min on 16 vCPUs (AMD EPYC)."]}}